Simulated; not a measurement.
{"material": "I4₁/amd HfSiO₄(101) on Fm-3m Ni(111)", "what": "A dielectric film's permittivity, and the inverse capacitance of its ideal interface, calculated in r²SCAN+rVV10", "check_against_measurements": "The interface capacitance from this method failed its check against measurements, so it is only an ideal, abrupt interface's and shouldn't be taken for a real device's. On six measured capacitors it did worse than guessing, being about 60 m²/F too low for two of amorphous Al₂O₃, for which sapphire stood in, and from 7 too low to 9 too high for the others. The permittivities were far better than guessing, but also missed the bars that were set beforehand: the static one through a few crystals with soft modes, and the electronic one narrowly.", "cell": {"method": "Both lattices are from r²SCAN+rVV10 in VASP, and the electrode is strained to fit the film. This is the pair's smallest fit, whose faces needn't be those that would grow. The learned potential PET-MAD, with D3's dispersion, relaxed 32 placings and chose the endings and how the two lie. The potential has no spin, so it held the electrode rigid, with stand-ins for any Fe or Co. r²SCAN+rVV10 in our DFT code then relaxed the stack to 0.01 eV/Å, within any symmetry that it nearly had, and with the electrode's last 3 Å held where that potential left it. In DFT the electrode started as a ferromagnet. It wasn't searched for unstable modes, and nothing tests whether the two would react.", "film": {"bulk_lattice_lengths_A": [6.557, 6.557, 5.963], "atoms": 120, "thickness_between_outer_atoms_A": 20.6, "plane_at_the_interface_before_relaxing": "4 O and 2 Hf"}, "electrode": {"bulk_lattice_lengths_A": [3.469, 3.469, 3.469], "atoms": 55, "thickness_between_outer_atoms_A": 8.1, "plane_at_the_interface_before_relaxing": "11 Ni", "strain_in_the_plane": "+3.4% and −1.9%"}, "shortest_distance_across": "2.04 Å, from the electrode's Ni to the film's O"}, "definitions": "The permittivity is along the film's normal. For a film of thickness t, 1/C per area is t/(ε ε₀) plus this one interface's inverse capacitance, and a capacitor's other interface adds its own. t counts from where the film would begin if all its atoms had the density of its middle, and each Å by which that plane is moved into the film adds 11.29/ε m²/F. A negative value only means that the film acts thinner than t. The added oxide thickness is the same quantity in Å of SiO₂. The electrode's imperfect screening is included. A small part of that, the Fermi level's rise within its bands, was worked out from its levels outside the program. Here t counts from 1.24 Å above the electrode's highest atom. Our DFT code's own output counts t from the input's dielectric_boundary, midway between the two sides, and lacks that small part, so it prints another value.", "with_relaxed_ions": {"method": "r²SCAN+rVV10, on 4×3 k-points with 0.15 eV of Gaussian smearing. A charged sheet over the film draws in 3×10¹² electrons per cm², and the values come from a straight line through the potential's change in the film. The ions relax in its field, at 0 K, with the film free along its normal and in shear but clamped in its plane. Constant forces cancel those that the first relaxation left.", "program": "Our DFT code (PAW, 500 eV)", "known_error": "The permittivity was a median of 4% from measurements at room temperature, on 39 crystals, but four of the five measured above 30 came out 18 to 110% too high. The inverse capacitance failed its check, and in trials on about 40 stacks a thicker film, a tighter relaxation or an electrode's finer k-mesh moved it by up to 0.8 m²/F, but for one that then fell into another structure.", "moment_of_the_cell_bohr_magnetons": 41.6, "errors_from_the_lines_bend_and_any_leak_alone": {"permittivity": 0.04, "inverse_capacitance_m2_per_F": 0.04}, "static_permittivity": 11.6, "inverse_interface_capacitance_m2_per_F": 0.3, "added_oxide_thickness_A": 0.1}, "with_frozen_ions": {"method": "r²SCAN+rVV10, on 4×3 k-points with 0.15 eV of Gaussian smearing. A charged sheet over the film draws in 3×10¹² electrons per cm², and the values come from a straight line through the potential's change in the film. The ions are frozen.", "program": "Our DFT code (PAW, 500 eV)", "known_error": "The permittivity was 5% too high on average, against 36 measured crystals. This inverse capacitance wasn't compared with measurements. A k-mesh twice as fine moved it by up to 0.3 m²/F on ten electrodes. VASP repeated it within 0.5 on five of the six stacks that had a value in both codes.", "moment_of_the_cell_bohr_magnetons": 41.6, "errors_from_the_lines_bend_and_any_leak_alone": {"permittivity": 0.002, "inverse_capacitance_m2_per_F": 0.02}, "electronic_permittivity": 3.77, "inverse_interface_capacitance_m2_per_F": 0.5, "added_oxide_thickness_A": 0.2}, "bulk_crystal": {"method": "The dielectric response of the film's bulk crystal in r²SCAN+rVV10, along the film's normal, at 0 K and in a fixed cell", "program": "our DFT code", "known_error": "Against measurements, the electronic value was 5% too high on average (41 crystals). The static one was a median of 5% off (43), but up to 60% too high where a mode is soft, and over three times too high in rutile.", "pressure_at_this_lattice_GPa": 0.7, "static_permittivity": 11.4, "electronic_permittivity": 3.77}, "structure": {"about": "As relaxed above. The first 120 atoms are the film's.", "cell_in_the_plane_A": [[-3.9, 5.271], [-7.125, -5.271]], "symbols": "Hf O O O O Si Si O O O O Hf Hf O O O O Si Si O O O O Hf Hf O O O O Si Si O O O O Hf Hf O O O O Si Si O O O O Hf Hf O O O O Si Si O O O O Hf Hf O O O O Si Si O O O O Hf Hf O O O O Si Si O O O O Hf Hf O O O O Si Si O O O O Hf Hf O O O O Si Si O O O O Hf Hf O O O O Si Si O O O O Hf Ni Ni Ni Ni Ni Ni Ni Ni Ni Ni Ni Ni Ni Ni Ni Ni Ni Ni Ni Ni Ni Ni Ni Ni Ni Ni Ni Ni Ni Ni Ni Ni Ni Ni Ni Ni Ni Ni Ni Ni Ni Ni Ni Ni Ni Ni Ni Ni Ni Ni Ni Ni Ni Ni Ni", "positions_A": "-8.05 -1.94 36.52; -9.42 -0.49 36.69; -7.07 -3.67 36.69; -2.55 2.13 36.22; -6.49 -0.78 35.87; -5.15 0.21 35.94; -2.47 2.19 34.64; -8.26 -2.09 34.50; -5.02 0.31 34.27; -3.74 2.77 33.84; -2.29 0.81 33.84; -6.74 -0.97 33.54; -4.04 1.03 32.48; -7.08 -2.73 32.12; -8.53 -0.78 32.12; -5.76 -0.24 31.87; -2.58 2.11 31.38; -8.40 -2.19 31.35; -5.64 -0.15 30.25; -4.34 0.81 30.23; -8.27 -2.10 29.74; -1.44 0.39 29.47; -3.89 3.71 29.47; -2.89 1.88 29.15; -7.26 -1.35 28.04; -3.20 0.15 27.74; -4.64 2.10 27.74; -1.88 2.63 27.45; -5.80 -0.27 26.96; -4.50 0.69 26.94; -8.87 -2.54 25.84; -7.57 -1.58 25.81; -4.36 0.80 25.33; -3.05 3.27 25.04; -1.60 1.32 25.04; -6.11 -0.50 24.73; -3.36 1.54 23.63; -6.42 -2.24 23.31; -7.86 -0.29 23.31; -5.10 0.25 23.04; -1.91 2.61 22.55; -7.73 -1.70 22.53; -4.97 0.34 21.43; -3.67 1.31 21.38; -7.61 -1.60 20.91; -0.77 0.88 20.64; -3.24 4.19 20.65; -2.22 2.38 20.30; -6.59 -0.86 19.25; -2.50 0.66 18.89; -3.94 2.63 18.85; -8.37 -2.15 18.56; -5.11 0.26 18.26; -3.79 1.21 18.07; -8.20 -2.05 16.94; -6.86 -1.11 17.02; -3.71 1.22 16.46; -9.37 -1.34 16.07; -8.02 -3.44 16.14; -5.42 0.03 16.15; -6.44 3.34 36.52; -3.91 -0.49 36.69; -5.46 1.60 36.69; -8.06 2.13 36.22; -0.98 -0.78 35.87; -10.66 0.21 35.94; -4.08 -3.08 34.64; -2.75 -2.09 34.50; -6.63 -4.97 34.27; -5.35 -2.50 33.84; -7.80 0.81 33.84; -1.22 -0.97 33.54; -5.65 -4.24 32.48; -5.47 2.54 32.12; -3.01 -0.78 32.12; -0.25 -0.24 31.87; -8.09 2.11 31.38; -2.88 -2.19 31.35; -4.02 5.12 30.25; -5.95 -4.46 30.23; -2.75 -2.10 29.74; -6.95 0.39 29.47; -5.51 -1.56 29.47; -4.50 -3.39 29.15; -1.74 -1.35 28.04; -8.71 0.15 27.73; -6.25 -3.17 27.73; -3.50 -2.65 27.44; -4.19 5.00 26.96; -6.11 -4.58 26.94; -3.36 -2.54 25.83; -2.05 -1.58 25.81; -5.97 -4.48 25.33; -4.66 -2.00 25.04; -7.11 1.32 25.04; -0.60 -0.50 24.73; -4.97 -3.73 23.62; -4.81 3.04 23.31; -2.35 -0.28 23.30; -6.71 -5.02 23.03; -7.41 2.62 22.54; -2.21 -1.69 22.52; -6.58 -4.93 21.42; -5.27 -3.97 21.39; -2.08 -1.60 20.89; -6.29 0.88 20.66; -4.84 -1.07 20.66; -3.82 -2.88 20.30; -1.08 -0.85 19.22; -7.99 0.67 18.90; -5.55 -2.66 18.93; -2.82 -2.13 18.54; -10.59 0.25 18.25; -9.29 1.23 18.10; -2.68 -2.01 16.91; -1.37 -1.02 16.92; -5.31 -3.95 16.51; -3.98 -1.44 16.14; -6.28 1.89 16.12; -6.95 -5.18 16.11; -2.83 -1.82 6.00; -6.12 2.18 7.99; -5.24 3.29 9.97; -2.75 -1.82 12.02; -6.02 2.15 14.10; -2.60 0.58 6.00; -1.99 -0.70 7.99; -1.11 0.43 9.98; -2.49 0.60 12.01; -1.81 -0.69 13.93; -4.67 2.02 6.00; -4.05 0.74 7.99; -3.18 1.86 10.00; -4.61 2.03 12.04; -3.83 0.82 14.02; -7.43 -3.74 6.00; -6.82 -5.01 7.99; -5.92 -3.88 9.97; -7.36 -3.68 11.92; -6.68 -4.98 13.69; -2.37 2.97 6.00; -1.76 1.70 7.99; -8.01 -2.44 9.96; -2.27 2.98 12.00; -1.54 1.71 14.08; -4.43 4.41 6.00; -3.82 3.13 7.99; -10.06 -1.01 9.98; -4.36 4.40 11.92; -3.71 3.18 13.94; -5.13 -2.78 6.00; -8.42 1.22 7.99; -7.54 2.35 10.00; -5.03 -2.75 12.03; -8.35 1.25 14.06; -7.19 -1.34 6.00; -6.58 -2.62 7.99; -5.69 -1.49 9.99; -7.14 -1.33 11.96; -6.46 -2.58 13.93; -9.26 0.10 6.00; -8.65 -1.18 7.99; -7.74 -0.05 9.96; -9.11 0.12 11.94; -8.58 -1.13 14.06; -4.90 -0.38 6.00; -4.29 -1.66 7.99; -3.39 -0.53 9.99; -4.76 -0.37 12.01; -4.13 -1.60 14.11; -6.96 1.06 6.00; -6.35 -0.22 7.99; -5.46 0.90 9.99; -6.89 1.09 11.99; -6.24 -0.22 13.80"}, "run_times": ["structure search with the learned potential PET-MAD and D3 (175 atoms): 587 s on 16 vCPUs (AMD EPYC).", "r²SCAN+rVV10 relaxation of the stack in our DFT code (175 atoms): 1,161 s on 32 vCPUs (AMD EPYC).", "r²SCAN+rVV10 gating of the stack with frozen ions in our DFT code (175 atoms): 1,538 s on 60 vCPUs (Intel Xeon).", "r²SCAN+rVV10 gating of the stack with relaxed ions in our DFT code (175 atoms): 5,137 s on 60 vCPUs (Intel Xeon).", "r²SCAN+rVV10 dielectric response of the bulk crystal in our DFT code (12 atoms): 65 s on 16 vCPUs (AMD EPYC)."]}